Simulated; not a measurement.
{"formula": "BaB2O4", "space_group": "Pbcn", "property": "electric field gradients and quadrupole couplings", "method": {"name": "r²SCAN", "program": "dft", "known_error": "In our tests on 74 crystals, 83 quadrupole couplings of various elements lay typically 10% from the measured ones, and within 25% four times in five, though small ones can be far off."}, "notes": ["The gradients are for atoms at rest. Vzz is the tensor's principal value of largest size. A coupling is the size of eQVzz/h, for the isotope's tabulated quadrupole moment Q (Stone, IAEA, INDC(NDS)-0833, 2021). A site's number counts its element's sites in the structure's order.", "The remaining notes are on the crystal's structure and ground state.", "The gap in r²SCAN is typically 20 to 30% too narrow, by our tests."], "structure": {"cell": {"a": 12.502, "b": 4.415, "c": 7.155}, "sites": [["Ba", "4c", 0, 0.24, 0.25], ["B", "8d", 0.1964, 0.3296, 0.6181], ["O", "8d", 0.0962, 0.2404, 0.5898], ["O", "8d", 0.2143, 0.3559, 0.1369]], "relaxed_in": "r²SCAN", "starting_structure": "a guess, made by putting other elements into another crystal's structure, and relaxing or resizing it with learned potentials"}, "values": {"sites": {"Ba": {"Vzz_1e21_V_per_m2": 4.35, "asymmetry": 0.48, "isotope": "137Ba", "quadrupole_coupling_size_MHz": 24.8, "highest_NQR_line_MHz": 12.9}, "B": {"Vzz_1e21_V_per_m2": 2.51, "asymmetry": 0.54, "Vzz_axis": "at 90° to its shortest bond (to O)", "isotope": "11B", "quadrupole_coupling_size_MHz": 2.47, "highest_NQR_line_MHz": 1.29}, "O1": {"Vzz_1e21_V_per_m2": -6.89, "asymmetry": 0.27, "isotope": "17O", "quadrupole_coupling_size_MHz": 4.26, "highest_NQR_line_MHz": 1.26}, "O2": {"Vzz_1e21_V_per_m2": 9.23, "asymmetry": 0.62, "isotope": "17O", "quadrupole_coupling_size_MHz": 5.72, "highest_NQR_line_MHz": 1.61}}}, "ground_state": {"method": "r²SCAN", "program": "dft", "energy_above_hull_meV_per_atom": 18, "magnetic_order": "none"}, "notes_on_the_results": {"notes": ["By Löwdin's projections, B's p orbital along the axis of Vzz holds 0.52 electrons, and the two across it 0.62 each on average. These counts move charge from anions to cations, so they compare only between sites with like neighbours, and to about 0.03 electron. In our tests an imbalance of under 0.2 electron followed the gradient poorly.", "The remaining notes are on the crystal's structure and ground state.", "The crystal lies 18 meV per atom above another structure of this formula, one from our own calculations in space group P2_1/c.", "Another structure of this formula, a measured one (COD 2015570) in space group R3c, lies 9 meV per atom below the crystal."]}, "run_times": {"this_property": ["r²SCAN single point with electric field gradients (28 atoms, 96 k-points): 8 s on 16 vCPUs (AMD EPYC).", "r²SCAN single point (28 atoms, 96 k-points): 14 s on 16 vCPUs (AMD EPYC).", "Together these used 5.9 vCPU-minutes."]}}